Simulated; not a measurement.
{"formula": "Dy5Ge3C", "space_group": "P6_3/mcm", "property": "electric field gradients and quadrupole couplings", "method": {"name": "r²SCAN", "program": "our DFT code", "known_error": "In our tests on 74 crystals, 83 quadrupole couplings of various elements lay typically 10% from the measured ones, and within 25% four times in five, though small ones can be far off."}, "notes": ["The gradients are for atoms at rest. Vzz is the tensor's principal value of largest size. A coupling is the size of eQVzz/h, for the isotope's tabulated quadrupole moment Q (Stone, IAEA, INDC(NDS)-0833, 2021). A site's number counts its element's sites in the structure's order.", "In our tests on five metals of lanthanides with 4f in the core, each relaxed in both codes, our DFT code's and VASP's gradients at atoms other than the lanthanide and Pt differed by up to a quarter, and small ones and their asymmetries by more.", "Any hyperfine field from the 4f moments of Dy is left out.", "The remaining notes are on the crystal's structure and ground state.", "Dy is calculated as trivalent, with its 4f electrons held in the core, so their moment and levels are left out. Its PAW file is pslibrary's, regenerated with an added f projector that was set by agreement with VASP."], "caution": "Some of these results are doubtful; see the notes after them.", "structure": {"cell": {"a": 8.452, "c": 6.493}, "sites": [["Dy", "4d", "1/3", "2/3", 0], ["Dy", "6g", 0.2204, 0, 0.25], ["Ge", "6g", 0.5894, 0, 0.25], ["C", "2b", 0, 0, 0]], "relaxed_in": "r²SCAN", "starting_structure": "a calculated one from the Materials Project"}, "values": {"sites": {"Dy1": {"Vzz_1e21_V_per_m2": null}, "Dy2": {"Vzz_1e21_V_per_m2": null}, "Ge": {"Vzz_1e21_V_per_m2": 9.9, "asymmetry": 0.2, "Vzz_axis": "along c", "isotope": "73Ge", "quadrupole_coupling_size_MHz": 46.9, "highest_NQR_line_MHz": 7.8}, "C": {"Vzz_1e21_V_per_m2": -1.19, "asymmetry": 0.0}}}, "ground_state": {"method": "r²SCAN", "program": "our DFT code", "energy_above_hull_meV_per_atom": 29, "magnetic_order_without_4f_moments": "none"}, "notes_on_the_results": {"notes": ["In 10²¹ V/m², Vzz comes out as −0.69 (asymmetry 0.00) at Dy1 and −13.2 (asymmetry 0.20) at Dy2. That isn't given as a value, since the 4f electrons are frozen as a round shell, which leaves out their own gradient.", "By Löwdin's projections, Ge's p orbital along the axis of Vzz holds 1.00 electrons, and the two across it 1.14 each on average. These counts move charge from anions to cations, so they compare only between sites with like neighbours, and to about 0.03 electron. In our tests an imbalance of under 0.2 electron followed the gradient poorly.", "At C, a coarser mesh of k-points may change the gradient by up to a quarter, or by 0.04 × 10²¹ V/m² where it is small."]}, "run_times": {"this_property": ["Our DFT code, r²SCAN single point with electric field gradients, 2 runs (18 atoms): 12 s (288 k-points) and 23 s (640 k-points) on 16 vCPUs (AMD EPYC).", "Our DFT code, r²SCAN single point (18 atoms, 288 k-points): 16 s on 16 vCPUs (AMD EPYC).", "Together these used 14 vCPU-minutes."]}}